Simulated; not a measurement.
{"formula": "Ba3MgNb2O9", "space_group": "P-3m1", "property": "the electronic and static permittivities, Born charges and optical vibrations at Γ", "method": {"name": "the dielectric response, starting from the crystal as relaxed in B3LYP", "program": "our DFT code", "run_in": "B3LYP", "by_quantity": ["birefringence: B3LYP, of the electrons alone, at long wavelengths; in size", "refractive index: B3LYP, of the electrons alone, at long wavelengths"], "in_general": "Perturbation theory gives the electronic permittivity and, except in most magnets, the Born charges. Where it can't take the ground state's functional, another stands in. Harmonic vibrations give the ions' part. Against measurements, r²SCAN's electronic permittivity was typically 5% off (HSE06's 2%), at worst 31% high or 66% low, and the top frequency 3%. Across 120 crystals, r²SCAN's static permittivity was typically 4% off below 20, and 21% above. Our DFT code gives the electrons' response and force constants. A repeat uses VASP. Our own scripts take slopes where runs give only forces or Berry phases, impose symmetry and sum rules, find the modes, and apply Gonze and Lee's formulas.", "caveats": ["Our DFT code calculated the response to a field and the vibrations at Γ by perturbation theory in B3LYP, for the relaxed crystal. The force constants come from a coarser k-mesh than usual, and are corrected by the change that r²SCAN shows between the two. The field's k-mesh was a little too coarse. So the response is corrected by two thirds of the change that r²SCAN shows from that mesh to a converged one, since HSE06's electronic permittivity changed by about that share in our tests.", "Those differ slightly, which adds to the error of any difference between the runs, and can by itself fail a check."]}, "structure": {"cell": {"a": 5.83, "c": 7.156}, "sites": [["Ba", "1a", 0, 0, 0], ["Ba", "2d", "1/3", "2/3", 0.3324], ["Mg", "1b", 0, 0, 0.5], ["Nb", "2d", "1/3", "2/3", 0.8212], ["O", "3e", 0.5, 0, 0], ["O", "6i", 0.1728, 0.8272, 0.6756]], "relaxed_in": "B3LYP", "starting_structure": "a measured one from the Crystallography Open Database"}, "values": {"electronic_permittivity": 4.21, "static_permittivity": 53.3, "refractive_index": 2.052, "birefringence": 0.031, "lowest_optical_vibration_at_Γ_in_cm⁻¹": 94, "highest_vibration_at_Γ_without_the_longitudinal_shift_in_cm⁻¹": 777, "highest_vibration_at_Γ_with_the_longitudinal_shift_in_cm⁻¹": 781}, "notes_on_the_results": {"notes": ["Our DFT code calculated the response to a field and the vibrations at Γ by perturbation theory in B3LYP, for the relaxed crystal. The force constants come from a coarser k-mesh than usual, and are corrected by the change that r²SCAN shows between the two. The field's k-mesh was a little too coarse. So the response is corrected by two thirds of the change that r²SCAN shows from that mesh to a converged one, since HSE06's electronic permittivity changed by about that share in our tests. Uncorrected, its mean is 4.19.", "Electronic permittivity ε∞, with the ions held: 4.25 in the plane of a and b and 4.12 along c, with a mean of 4.21. Well below the gap and above the vibrations, the mean gives a refractive index of 2.052, and the birefringence is 0.031, with the lower index for a field along c.", "Born charges in e, as means over directions: Ba1 +2.69 (principal values +2.02, +3.03 and +3.03), Ba2 +2.75 (principal values +2.59, +2.59 and +3.06), Mg +2.89, Nb +6.48, O1 −2.91 (principal values −5.08, −1.86 and −1.81), O2 −2.55 (principal values −3.69, −1.99 and −1.98).", "Static permittivity, with the ions free and the cell held: 64.8 in the plane of a and b and 30.5 along c, with a mean of 53.3. Of the 49.1 that the ions add to the mean, 27.2 comes from the vibration at 122 cm⁻¹ (kinetic energy 66% O and 31% Ba) and 7.91 from that at 181 cm⁻¹ (61% O and 33% Nb). The lowest vibration that adds 0.1 or more is at 94 cm⁻¹ (95% Ba), and adds 0.67. The polar vibrations' mean frequency, weighted by what each adds and taken over inverse squares, is 137 cm⁻¹.", "Optical vibrations at Γ, without the longitudinal shift, run from 94 to 777 cm⁻¹, and number 42. The lowest one's kinetic energy is 95% Ba, and the highest one's 94% O. With the field that a long polar wave brings, the highest frequency in any direction is 781 cm⁻¹."]}, "run_times": {"this_calculation": ["Our DFT code, B3LYP DFPT Γ-point phonons with their ground state (15 atoms, 18 k-points): 8.0 min on 16 vCPUs (Intel Xeon).", "Our DFT code, r²SCAN DFPT Γ-point phonons with their ground state (15 atoms, 18 k-points): 50 s on 4 vCPUs (Intel Xeon).", "Our DFT code, r²SCAN DFPT Γ-point phonons with their ground state (15 atoms, 4×4×4 k-mesh): 14 s on 16 vCPUs (AMD EPYC).", "Our DFT code, B3LYP single point (15 atoms, 18 k-points): 11 s on 16 vCPUs (Intel Xeon).", "Our DFT code, B3LYP DFPT permittivity and Born charges with their ground state (15 atoms, 18 k-points): 67 s on 16 vCPUs (AMD EPYC).", "Our DFT code, r²SCAN DFPT permittivity and Born charges with their ground state (15 atoms, 18 k-points): 41 s on 4 vCPUs (Intel Xeon).", "Our DFT code, r²SCAN DFPT permittivity and Born charges with their ground state (15 atoms, 4×4×4 k-mesh, 4×4×4 k-mesh for the density and further k-points of its own for the field's response): 10 s on 16 vCPUs (AMD EPYC).", "Together these used 2.7 vCPU-hours."]}}